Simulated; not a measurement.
{"formula": "IrPtZn4Si2", "space_group": "P-6m2", "property": "optical response and colour of a metal", "method": {"name": "r²SCAN", "program": "dft", "known_error": "In our tests on 21 metals, its reflectance near 633 nm missed the measured one by 4 percentage points in the median, but by 19 to 28 in copper, TiN and AuAl₂, and in an earlier test by 38 in VN."}, "notes": ["The spectrum is that of independent particles, without local fields or spin–orbit coupling. The free electrons' damping isn't calculated, but taken as 0.1 eV. The transitions between bands are smeared by 0.1 eV, and their lifetimes, which would smooth peaks and dips, are left out.", "A reflectance is a flat surface's at normal incidence, and the colour is that of its mirror reflection in daylight. They and ε are means over polarisations. The film is free-standing and has that mean ε, and the sunlight is AM1.5G. The sphere is far smaller than the wavelength, and a value for a range is a mean over photon energy. The dip is the lowest clear local minimum from 390 to 750 nm, and its place is only rough.", "The lowest plasmon is taken as the first energy at which ε₁ rises through zero with an ε₂ under 2, or under 5 if that zero is sharp. The strongest peak of energy loss can lie far higher. Over 8 eV ε₁ often grazes zero, so the plasmon can be many eV wide, and another zero could have counted. Its energy hasn't been tested against measurement."], "values": {"unscreened_plasma_energy_of_free_electrons_eV": 5.12, "least_unscreened_plasma_energy_over_polarisations_eV": 1.68, "polarisation_of_plasmon_and_onset": "across c", "lowest_plasmon_eV": 18.08, "interband_onset_eV": null, "reflectance_percent": {"450 nm": 45, "550 nm": 44, "633 nm": 44, "650 nm": 44}, "permittivity_at_633_nm": {"ε1": 6.6, "ε2": 12}, "dip_in_reflectance": {"wavelength_nm": 600, "reflectance_percent": 43}, "interband_ε2": {"0.5 eV": 20, "0.75 eV": 13, "1 eV": 9.0, "1.25 eV": 8.1, "1.5 eV": 12, "2 eV": 12, "3 eV": 16, "5 eV": 10}, "colour_CIELAB": {"L*": 72, "a*": 0, "b*": -1, "C*": 1}, "sunlight_absorbed_by_an_opaque_piece_percent": 50, "daylight_through_a_10_nm_film_percent": 33, "width_of_hyperbolic_range_eV": 0.32, "absorption_of_a_small_sphere_in_water_um2_per_um3": {"400 to 700 nm": 11, "700 to 1350 nm": 6.1}, "mean_interband_ε2_from_800_to_2500_nm": 11}, "structure": {"cell": {"a": 4.104, "c": 8.134}, "sites": [["Ir", "1a", 0, 0, 0], ["Pt", "1d", "1/3", "2/3", 0.5], ["Zn", "2g", 0, 0, 0.3226], ["Zn", "2h", "1/3", "2/3", 0.1689], ["Si", "1e", "2/3", "1/3", 0], ["Si", "1f", "2/3", "1/3", 0.5]], "relaxed_in": "r²SCAN", "starting_structure": "a calculated one from the Open Quantum Materials Database"}, "ground_state": {"method": "r²SCAN", "program": "dft", "energy_above_hull_meV_per_atom": 34, "magnetic_order": "none"}, "notes_on_the_results": {"notes": ["The free electrons' plasma energy is 5.12 eV (6.2 across c and 1.7 along c). The plasmon is given for light polarised across c, where the crystal conducts best. That polarisation's ε₁ first rises through zero at 1.39 eV, but with an ε₂ of 15 that is too damped to count as a plasmon. The lowest zero that is sharp, or has little loss, is the plasmon at 18.08 eV.", "Up to 8 eV, the mean ε₂ of the transitions between bands has local peaks of 24 at 0.4 eV, 17 at 3.1 eV and 15 at 3.9 eV. For light polarised across c, the ε₂ of the transitions between bands is already over 1 at 0.3 eV, the lowest energy that is looked at, so no onset is given. A clear window, in which it stays under 1 just above the plasmon, is looked for only where the plasmon lies under 5 eV.", "At 633 nm, depending on the polarisation, it reflects 47% across c and 37% along c, a contrast of 10 points.", "Between 0.5 and 5 eV, a small sphere of it in water absorbs with its most prominent peak at 1.28 eV, where its cross-section for each volume is 8.0 μm² per μm³ and ε is −4.1 + 12i for the polarisation that absorbs most. By 5 eV that cross-section has risen further, to 45. The sphere's plasmon needs ε₁ near −3.5 and a small ε₂.", "From 0.81 eV to 1.13 eV the crystal is hyperbolic: ε₁ is negative for one polarisation and positive for another, and in both larger in size than ε₂. The loss matters least at 0.86 eV, where ε is −35 + 21i across c and 6.9 + 3.8i along c. Its lower end is set by the positive ε₁, and just beyond it ε is 4.7 + 4.7i along c. Its upper end is set by the negative ε₁, and just beyond it ε is −12 + 13i across c."]}, "run_times": {"this_property": ["r²SCAN single point with independent-particle optics (8 atoms, 726 k-points, 94 bands, k·p interpolation between the k-points): 78 s on 4 vCPUs (AMD EPYC)."]}}